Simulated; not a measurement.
{"formula": "C10H10O5Pb", "space_group": "P-1", "property": "band gap under pressure", "method": {"name": "r²SCAN+rVV10, from cells of slightly less and more volume with the shape and atoms relaxed, at 0 K", "program": "dft", "known_error": "In our tests of r²SCAN on nine mostly stiff crystals without moments, the gap's dE/d ln V was on average 1.0 eV from the measured one and its dE/dP 7 meV per GPa, though a soft crystal's error per GPa can be many times that."}, "notes": ["Its molecules, chains or layers are only weakly bound to one another, so the modulus, and any slope per GPa, is rough.", "The slopes leave out spin–orbit coupling, which can change them.", "The remaining notes are on the crystal's structure and ground state.", "The gap in r²SCAN+rVV10 is typically 20 to 30% too narrow, by our tests."], "caution": "The crystal's structure or ground state is in some doubt; see the notes after the results.", "values": {"gap_slope_with_pressure_meV_per_GPa": -74.1, "gap_slope_with_log_volume_eV": 1.11, "least_direct_gap_slope_with_log_volume_eV": 1.4, "hydrostatic_bulk_modulus_GPa": 14.9}, "structure": {"cell": {"a": 7.162, "b": 7.902, "c": 9.472, "alpha": 83.57, "beta": 76.52, "gamma": 73.03}, "sites": [["Pb", "2i", 0.2386, 0.1236, 0.4024], ["H", "2i", 0.1034, 0.0383, 0.0331], ["H", "2i", 0.0878, 0.3179, 0.7203], ["H", "2i", 0.2328, 0.575, 0.1605], ["H", "2i", 0.2719, 0.7993, 0.8801], ["H", "2i", 0.2755, 0.3915, 0.7597], ["H", "2i", 0.273, 0.7374, 0.3935], ["H", "2i", 0.3332, 0.6577, 0.7384], ["H", "2i", 0.4233, 0.1042, -0.0803], ["H", "2i", 0.4922, 0.3694, -0.0131], ["H", "2i", 0.4823, 0.7444, 0.4078], ["C", "2i", -0.0172, 0.5709, 0.8134], ["C", "2i", 0.0199, 0.7245, 0.8488], ["C", "2i", 0.1307, 0.1582, 0.0584], ["C", "2i", 0.138, 0.4365, 0.7184], ["C", "2i", 0.2044, 0.4581, 0.1294], ["C", "2i", 0.1979, 0.4923, 0.5591], ["C", "2i", 0.2152, 0.7682, 0.7912], ["C", "2i", 0.2087, 0.9247, 0.6814], ["C", "2i", 0.3129, 0.1917, -0.0022], ["C", "2i", 0.3504, 0.3423, 0.0345], ["O", "2i", 0.0522, -0.0005, 0.6338], ["O", "2i", 0.1075, 0.6408, 0.5101], ["O", "2i", 0.3407, 0.3817, 0.4835], ["O", "2i", 0.3773, 0.7984, 0.3525], ["O", "2i", 0.3645, 0.9753, 0.6367]], "relaxed_in": "r²SCAN+rVV10", "starting_structure": "a measured one from the Crystallography Open Database"}, "ground_state": {"method": "r²SCAN+rVV10", "program": "dft", "energy_above_hull_meV_per_atom": 117, "band_gap_eV": 3.78, "band_gap_with_spin_orbit_eV": 3.77, "magnetic_order": "none"}, "notes_on_the_results": {"notes": ["With 2% less and more volume (steps of 0.02 in ln V), and the shape and atoms relaxed, the pressure changes by +0.33 and −0.27 GPa, which is a bulk modulus of 14.9 GPa. Each 1% of volume changes a by 0.15%, b by 0.14% and c by 0.74%, and the angles too.", "The r²SCAN+rVV10 gap changes by −21 meV when squeezed and by +24 meV when stretched, so dE/d ln V is 1.11 eV and dE/dP is −74.1 meV per GPa.", "The least direct gap changes by −27 meV when squeezed and by +29 meV when stretched, so its dE/d ln V is 1.40 eV and its dE/dP is −93.4 meV per GPa.", "The remaining notes are on the crystal's structure and ground state.", "The crystal's relaxation moved far from the starting structure.", "Its volume ends 8% smaller and its cell's c ends 10% shorter than in the measured structure from which it began. The calculation leaves out thermal and zero-point expansion."]}, "run_times": {"this_property": ["r²SCAN+rVV10 relaxation in a fixed cell, 11 runs (52 atoms, 90 k-points): from 45 s (4 steps) to 2.1 min (10 steps) on 16 vCPUs (AMD EPYC), summing to 15 min.", "r²SCAN+rVV10 single point with band energies, 3 runs (52 atoms, 24 k-points, bands at 53 k-points): 16 to 38 s each on 16 vCPUs, summing to 72 s.", "Together these used 4.3 vCPU-hours."]}}